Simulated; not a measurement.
{"formula": "Ti4FeNi", "space_group": "F-43m", "property": "magnetic ground state among collinear orders", "method": {"name": "r²SCAN", "program": "dft", "known_error": "On metals of V to Ni other than oxides and halides in our tests, it told rightly whether a magnet has a net moment or is an antiferromagnet in 82 of 96, made strong magnets' net moments 14% too large on average, and gave moments to 13 of 22 that have no magnetic order. Its competing phases and elements may have used any of our builds. Put on one zero, their energies agreed within 0.13 meV per atom in nine of ten, but about one magnetic run in fifty ended in another state."}, "notes": ["The moments are spins alone, and a site's is that within a sphere whose radius is about 0.4 of its atom's shortest bond.", "A label such as Ti1 counts that element's sites, in the structure's order.", "The polarisation is averaged over about 0.1 eV.", "Moments that are too large can reverse the polarisation's sign, as they do in iron.", "r²SCAN puts the magnetic metals Cr, Fe and Co too low in energy beside many of their compounds, so one that has been made can seem unstable, most of all where that element is among its competing phases.", "In our tests r²SCAN made most magnetic metals' net moments too large, a few by over half. A weak moment can be several times too large, and even a large one may not be real."], "caution": "Some of these results are doubtful; see the notes after them.", "values": {"magnetic_order": "ferrimagnetic", "kind_of_order_is_decided_in_this_method": true, "net_moment_μB_per_formula_unit": 0.2, "magnetisation_T": 0.026, "site_moments_μB": {"Ti1": 0.27, "Ti2": 0.28, "Ti3": 0.52, "Fe": -2.16, "Ni": 0.1}, "spin_polarisation_at_fermi_level_percent": 23, "list_of_orders": [{"order": "parallel spins on Fe with Ti3 opposed", "energy_meV_per_magnetic_atom": 0}, {"order": "spins opposed in none of the Fe–Fe pairs at 2.64 Å, half at 5.35 Å and half at 7.05 Å", "energy_meV_per_magnetic_atom": 22}, {"order": "spins opposed in none of the Fe–Fe pairs at 2.64 Å, 2/3 at 5.35 Å and 2/3 at 7.05 Å", "energy_meV_per_magnetic_atom": 31}, {"order": "spins opposed in 2/3 of the Fe–Fe pairs at 2.64 Å, 2/3 at 5.35 Å and 1/3 at 7.05 Å", "energy_meV_per_magnetic_atom": 133}]}, "structure": {"cell": {"a": 11.3}, "sites": [["Ti", "16e", 0.1337, 0.1337, 0.1337], ["Ti", "24f", 0.305, 0, 0], ["Ti", "24g", 0.5643, 0.25, 0.25], ["Fe", "16e", 0.9174, 0.9174, 0.9174], ["Ni", "16e", 0.3484, 0.3484, 0.3484]], "relaxed_in": "r²SCAN", "starting_structure": "a calculated one from the Materials Project"}, "ground_state": {"method": "r²SCAN", "program": "dft", "energy_above_hull_meV_per_atom": 8}, "notes_on_the_results": {"notes": ["By their coarse meshes of k-points, the list's energies can be several meV off.", "This is the lowest state found from 13 collinear starts. The list's distances and energies, per Fe, are from rougher runs with fewer k-points, on the structure relaxed from parallel spins. With the two compared states relaxed and with the full k-points, the best other state of short period whose large spins aren't parallel (spins opposed in none of the pairs at 2.64 Å, 2/3 at 5.35 Å and 2/3 at 7.05 Å) lies 24 meV per Fe higher. An order that turns over less often, as with two layers up and two down, or unevenly, as with one spin in four, lies closer to parallel spins, at +17.7 meV per Fe with the full k-points, but isn't counted as the best other state. The list leaves out further states, from +134 up."]}}